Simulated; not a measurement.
{"formula": "Ca2Ni3PtAs4", "space_group": "P-4m2", "property": "orbital make-up of the electronic states", "method": {"name": "r²SCAN, with Löwdin's projections of the states", "program": "our DFT code", "known_error": "In our tests on 61 crystals, our DFT code and VASP agreed within 0.05 eV on a centre and 1 point on a share nine times in ten, but another choice of orbitals often changes a share by 10 to 60% of itself, and typically moves a centre by 0.1 eV, or by 0.3 for an early metal's d and 0.7 for a metal's p."}, "notes": ["Our DFT code projects the states on free atoms' orbitals, made orthogonal by Löwdin's method, and our own script averages over energy, so counts and shares are approximate.", "A shell's centre is the mean energy of the middle 80% of its filled states, over all its element's atoms, and its marks are the means around their 10% and 90% points. Its count includes its share of the bonds, so a formally empty shell has one too.", "Energies are from the Fermi level, and states are counted down to −12 eV, or −17 for As 4s and As 4p. A shell may have gaps between its marks, so its centre is a mean and needn't be a level. Weight in a distant band can pull a mark far out, and the centre too.", "Densities of states are of both spins, and are converged to about 5%, except beside narrow peaks and in dips. Those at the Fermi level are averaged over about 0.1 eV, so beside a steep edge they take in its tail.", "The rest of the states lies in shells that aren't named, such as most elements' outer s, or in no orbital, as between the atoms. Most metals' empty p shells aren't projected on, so their neighbours' counts and shares take in part of that weight.", "The empty d shell of Ca is projected on for the shares, and not for the counts.", "The d shell of Ca is wide enough to take in part of the neighbours' states, so its weight at the Fermi level can be too high.", "These states are calculated without spin–orbit coupling, which would split Pt 5d."], "values": {"filled_shells": {"Ni 3d": {"electrons_per_atom": 8.9, "centre_eV": -2.05, "lower_mark_eV": -3.9, "upper_mark_eV": -0.8}, "Pt 5d": {"electrons_per_atom": 9.0, "centre_eV": -3.81, "lower_mark_eV": -5.7, "upper_mark_eV": -1.5}, "As 4s": {"electrons_per_atom": 1.7, "centre_eV": -11.72, "lower_mark_eV": -13.2, "upper_mark_eV": -5.8}, "As 4p": {"electrons_per_atom": 3.9, "centre_eV": -4.15, "lower_mark_eV": -6.4, "upper_mark_eV": -0.9}}, "states_at_the_fermi_level_per_eV_per_atom": 0.5, "mean_states_per_eV_per_atom_in_ranges_from_the_fermi_level": {"−1.5 to 0 eV": 0.77, "−0.3 to 0 eV": 0.73, "0 to 0.3 eV": 0.35, "0 to 1.5 eV": 0.35}, "shares_at_the_fermi_level_percent": {"Ni 3d": 39, "As 4p": 30, "Pt 5d": 11, "Ca 3d": 10, "As 4s": 4, "the rest": 7}, "states_at_the_fermi_level_per_eV_per_atom_of_its_element": {"Ca 3d": 0.24, "Ni 3d": 0.65, "Pt 5d": 0.56, "As 4s": 0.05, "As 4p": 0.37}}, "structure": {"cell": {"a": 4.178, "c": 9.637}, "sites": [["Ca", "2g", 0, 0.5, 0.2539], ["Ni", "1a", 0, 0, 0], ["Ni", "2g", 0, 0.5, 0.6164], ["Pt", "1b", 0.5, 0.5, 0], ["As", "1c", 0.5, 0.5, 0.5], ["As", "1d", 0, 0, 0.5], ["As", "2g", 0, 0.5, 0.8567]], "relaxed_in": "r²SCAN", "starting_structure": "a calculated one from the Alexandria database"}, "ground_state": {"method": "r²SCAN", "program": "our DFT code", "energy_above_hull_meV_per_atom": 46, "magnetic_order": "none"}, "notes_on_the_results": {"notes": ["Within 1.5 eV of the Fermi level the density of states, per eV and atom and averaged over about 0.1 eV, is highest (1.71) at the lower end of that range. Within 1.5 eV of the Fermi level it is lowest (0.21) at the upper end of that range."]}, "run_times": {"this_property": ["Our DFT code, r²SCAN single point with density of states, 2 runs (10 atoms, 324 k-points, 1,792-point k-mesh for the density of states): 31 to 32 s each on 16 vCPUs (AMD EPYC).", "Of these, the runs added for the analysis of the shells (methods run: r²SCAN) used 8.5 vCPU-minutes.", "Of these, the runs added for the analysis of the Fermi level (methods run: r²SCAN) used 8.3 vCPU-minutes.", "A calculation may also rest on runs that weren't added for it."]}}